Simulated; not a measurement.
{"material": "amorphous Si₆₀Al₄₀ oxynitride with 32% N", "nominal_atomic_percent": {"Al": 15.68, "N": 19.46, "O": 41.35, "Si": 23.51}, "how_its_cells_were_made": "The learned potential PET-MAD-S 1.6 cooled 6 melts of about 102 atoms (starting temperature 4100 to 4300 K) at 89 to 95 K/ps, with its pressure corrected to DFT's, to 45% of their starting temperature, and then to 300 K in a few ps. VASP, in r²SCAN+rVV10 without spin, then relaxed each glass's atoms and volume at 0 K. Springs kept the hot anions from pairing. So fast a quench leaves more disorder than a real glass has, and the composition may really crystallise or unmix.", "cell": "Number 2 of 6. One cell's values scatter about the glass's.", "atoms_in_the_cell": {"Al": 16, "N": 20, "O": 42, "Si": 24}, "structure": {"method": "A learned potential's quench, last relaxed in r²SCAN+rVV10 by our DFT code.", "cubic_cell_side_angstrom": 10.545, "positions_angstrom": {"Al": [[4.57, 10.44, 5.11], [3.68, 5.02, 2.98], [3.04, 5.78, 0.32], [1.27, 2.82, 10.0], [5.74, 0.94, 8.37], [6.78, 8.09, 9.98], [10.02, 2.84, 7.0], [8.96, 1.48, 9.6], [3.1, 2.71, 5.26], [8.55, 5.45, 5.98], [7.12, 3.38, 7.97], [5.77, 7.21, 2.79], [9.55, 10.04, 6.83], [5.55, 5.69, 5.41], [2.83, 7.27, 8.62], [0.89, 6.43, 5.72]], "N": [[9.94, 1.11, 7.96], [10.09, 2.81, 5.12], [8.62, 2.91, 2.58], [3.01, 3.41, 3.54], [3.2, 10.1, 0.66], [7.24, 2.04, 9.26], [3.39, 8.62, 7.6], [6.75, 1.23, 1.4], [4.76, 1.61, 9.88], [6.31, 6.29, 10.21], [8.31, 0.02, 2.83], [8.65, 7.76, 10.39], [2.05, 1.29, 9.18], [1.99, 8.77, 2.34], [0.26, 4.06, 2.47], [2.41, 2.4, 0.91], [10.05, 2.58, 0.01], [8.38, 9.26, 5.57], [0.59, 9.55, 9.97], [1.83, 6.08, 7.59]], "O": [[5.64, 8.78, 5.9], [2.32, 7.52, 10.35], [0.6, 3.65, 8.09], [4.87, 0.11, 7.02], [0.61, 6.59, 3.71], [0.98, 9.8, 7.25], [4.6, 1.73, 5.07], [6.09, 9.69, 8.82], [4.51, 10.13, 3.33], [2.91, 10.04, 5.28], [6.09, 4.73, 8.03], [1.77, 4.69, 10.0], [0.06, 6.59, 1.19], [4.46, 7.92, 1.9], [10.15, 5.93, 9.2], [1.43, 8.15, 5.31], [4.36, 6.08, 6.61], [8.8, 5.01, 4.33], [7.02, 1.74, 4.35], [6.35, 3.68, 0.64], [10.21, 0.18, 5.04], [8.66, 10.42, 10.52], [6.73, 5.88, 2.23], [4.74, 6.12, 3.9], [7.1, 6.58, 5.82], [10.08, 8.78, 3.39], [6.63, 9.02, 0.95], [8.8, 4.92, 0.66], [6.84, 8.16, 3.74], [2.32, 5.75, 2.01], [6.4, 2.14, 6.91], [3.92, 6.0, 9.25], [1.77, 1.7, 5.76], [5.83, 7.53, 8.17], [4.42, 5.12, 1.28], [9.1, 9.13, 8.23], [3.38, 3.67, 6.7], [6.02, 4.05, 5.16], [2.2, 5.41, 5.19], [9.9, 6.37, 6.4], [1.05, 1.5, 3.17], [8.55, 3.95, 7.1]], "Si": [[0.87, 5.14, 8.65], [9.43, 6.3, 0.08], [6.02, 2.48, 5.37], [9.09, 9.8, 4.11], [7.54, 10.25, 1.3], [5.13, 9.03, 7.56], [1.02, 8.22, 3.6], [6.08, 5.23, 0.94], [0.88, 0.26, 8.65], [7.08, 8.2, 5.31], [1.86, 9.01, 0.53], [9.47, 9.07, 9.78], [6.17, 2.18, 0.09], [5.52, 6.03, 8.77], [1.93, 2.72, 2.47], [3.01, 5.21, 6.58], [0.58, 1.53, 4.73], [2.29, 9.19, 6.43], [3.21, 1.17, 10.49], [7.6, 1.6, 2.83], [9.52, 3.7, 3.81], [9.49, 3.54, 1.24], [3.73, 9.33, 2.18], [0.74, 5.71, 2.35]]}}, "density": {"method": "The volume that VASP's r²SCAN+rVV10 gave after the learned potential's quench.", "known_error": "It was 4% from the measured density (root mean square) in 45 oxide glasses and dense films.", "g_per_cm3": 2.91}, "thermal_conductivity": {"method": "Calculated by the harmonic theory of Allen and Feldman, in r²SCAN+rVV10 without spin, by our plane-wave PAW DFT code. That relaxed the cell's atoms again at its volume, to 0.003 eV/Å, and found its force constants by perturbation theory, at 500 eV and Γ. They were interpolated to 4×4×4 wavevectors, with the long-ranged forces of the Born charges. A mode's diffusivity sums its couplings to the others by the heat flux, and we gave that sum's delta function a Gaussian's standard deviation of 1.6 meV, which is four spacings of the lower half of the modes. The modes have Bose–Einstein statistics, and the structure is frozen at every temperature. Anharmonicity, the long free paths of sound waves, any electrons' heat and a film's interfaces are left out.", "known_error": "It usually reads low, and it failed its check on films. For about 55 bulk oxide glasses at room temperature, it gave a median 0.8 of the measured value, and 0.65 to 1.1 for eight in ten. About a quarter of those were measured as diffusivities, which we multiplied by our own heat capacities. For 19 oxide and nitride films the median was 0.8 too, but that range was 0.5 to 1.6, and it predicted the changes between one laboratory's films no better than assuming none. In–Zn and In–Ga–Zn oxides read 0.45 to 0.75, and no oxide of Hf or Zr could be checked. Other temperatures are nearly unchecked, and the cold values can be much lower still, as Si₃N₄'s was at 100 K.", "at_300_k_w_per_m_k": 1.23, "along_x_y_and_z_at_300_k_w_per_m_k": [1.15, 1.25, 1.29], "by_temperature_w_per_m_k": {"100 K": 0.502, "150 K": 0.772, "200 K": 0.973, "250 K": 1.12, "300 K": 1.23, "400 K": 1.38, "500 K": 1.47, "600 K": 1.52}}, "dielectric_response": {"method": "Perturbation theory in r²SCAN+rVV10 by our DFT code, on a shifted 2×2×2 mesh, with the ions' part from the harmonic modes at Γ. One soft mode can dominate that part in a cell.", "known_error": "These weren't themselves checked against measurements. In 356 oxide cells both constants were a median 2% above those of a method in VASP, whose static constant erred by about 25% against measured oxides. That one was 1.6 to 1.8 times too high for five of nine films with much La or Zr, and only 0.4 to 0.6 of the four highest measured constants, those of Nb₂O₅, SrTa₂O₆, LaLuO₃ and a bismuth borate.", "electronic_dielectric_constant": 3.06, "static_dielectric_constant": 7.22, "mean_born_charges_e": {"Al": 2.81, "N": -2.19, "O": -1.86, "Si": 3.2}}, "run_times": ["r²SCAN+rVV10 relaxation, perturbation theory with a field and Allen–Feldman sums in our DFT code (102 atoms): 327 s on 16 vCPUs (AMD EPYC)."]}